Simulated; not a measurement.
{"series": "dissociative adsorption, as the site's atoms change (reaction: NH₃(g) → NH₂* + H*; crystal: Ge; face: (001)-2×1; cover of the other sites: H; site: the two atoms of one dimer)", "what_changes": "the site's atoms", "about": "These values are gathered from the members' own records, and the series may have further members that aren't given here. A pair of members is compared in the methods that have both. The methods disagree on it if two put it in opposite orders, each by more than any stated margin, and it's otherwise too close to tell if one is within that margin. Signs are counted likewise. A percentage is null where the mean size is within the margin. Agreement between methods doesn't show that they're right.", "quantities": [{"quantity": "the barrier from the lowest earlier minimum on the surface to the saddle, in eV", "methods_and_checks": ["Plane-wave PAW DFT on slabs in the DFT code, with no zero-point terms. A learned potential proposed the structures, r²SCAN+rVV10 converged them, and any other method is a single point on those. This sort of step missed our check against measurements. Against 3 measured activation energies of hydrides' and HCl's sticking on Si(001) and Ge(001), with zero-point terms added and the lowest of our mechanisms for each, r²SCAN+rVV10 was off by 0.33 eV on average (98% of their mean size), and too low in each. On the same structures the error was 0.26 eV (77%) in HSE06-D3(BJ), 0.21 eV (62%) in rev-vdW-DF2, 0.19 eV (57%) in RPBE. An apparent activation energy of sticking is only a rough measure of the saddle's energy from the gas. RPBE has no dispersion term, so can put a state that dispersion binds, as it does a large adsorbed molecule, far too high. The methods' agreement is therefore also counted without it. A value “on a cluster” is a hybrid's on the slab, corrected to the named method on a cluster that is cut from it, and so isn't independent of that hybrid's."], "members": [{"member": "at the two atoms of one dimer (bare Ge and bare Ge)", "r²SCAN+rVV10": 1.2, "HSE06-D3(BJ)": 1.32, "rev-vdW-DF2": 1.27, "RPBE": 1.32, "ωB97M-V on a cluster": 1.45}, {"member": "at the two atoms of one dimer (bare Ge and bare Sn)", "r²SCAN+rVV10": 1.57, "HSE06-D3(BJ)": 1.69, "rev-vdW-DF2": 1.62, "RPBE": 1.68, "ωB97M-V on a cluster": 1.81}], "agreement": {"margin": 0.03, "all methods but RPBE and ωB97M-V on a cluster": {"on_each_member's_sign": {"agree": 2, "disagree": 0}, "on_each_pair's_order": {"agree": 1, "disagree": 0}}, "all methods": {"on_each_member's_sign": {"agree": 2, "disagree": 0}, "on_each_pair's_order": {"agree": 1, "disagree": 0}}, "HSE06-D3(BJ) against r²SCAN+rVV10": {"on_each_member's_sign": {"agree": 2, "disagree": 0}, "on_each_pair's_order": {"agree": 1, "disagree": 0}, "mean_difference": 0.12, "mean_absolute_difference_as_percent_of_the_mean_size": 8.7, "mean_absolute_difference_in_changes_between_members_as_percent_of_their_mean_size": 0.0}, "rev-vdW-DF2 against r²SCAN+rVV10": {"on_each_member's_sign": {"agree": 2, "disagree": 0}, "on_each_pair's_order": {"agree": 1, "disagree": 0}, "mean_difference": 0.06, "mean_absolute_difference_as_percent_of_the_mean_size": 4.3, "mean_absolute_difference_in_changes_between_members_as_percent_of_their_mean_size": 5.4}, "RPBE against r²SCAN+rVV10": {"on_each_member's_sign": {"agree": 2, "disagree": 0}, "on_each_pair's_order": {"agree": 1, "disagree": 0}, "mean_difference": 0.115, "mean_absolute_difference_as_percent_of_the_mean_size": 8.3, "mean_absolute_difference_in_changes_between_members_as_percent_of_their_mean_size": 2.7}, "ωB97M-V on a cluster against r²SCAN+rVV10": {"on_each_member's_sign": {"agree": 2, "disagree": 0}, "on_each_pair's_order": {"agree": 1, "disagree": 0}, "mean_difference": 0.245, "mean_absolute_difference_as_percent_of_the_mean_size": 17.7, "mean_absolute_difference_in_changes_between_members_as_percent_of_their_mean_size": 2.7}}}, {"quantity": "the largest rise on the whole way from the reactants to the products, any desorption included, in eV", "methods_and_checks": ["Plane-wave PAW DFT on slabs in the DFT code, with no zero-point terms. A learned potential proposed the structures, r²SCAN+rVV10 converged them, and any other method is a single point on those. This sort of step missed our check against measurements. Against 3 measured activation energies of hydrides' and HCl's sticking on Si(001) and Ge(001), with zero-point terms added and the lowest of our mechanisms for each, r²SCAN+rVV10 was off by 0.33 eV on average (98% of their mean size), and too low in each. On the same structures the error was 0.26 eV (77%) in HSE06-D3(BJ), 0.21 eV (62%) in rev-vdW-DF2, 0.19 eV (57%) in RPBE. An apparent activation energy of sticking is only a rough measure of the saddle's energy from the gas. RPBE has no dispersion term, so can put a state that dispersion binds, as it does a large adsorbed molecule, far too high. The methods' agreement is therefore also counted without it. A value “on a cluster” is a hybrid's on the slab, corrected to the named method on a cluster that is cut from it, and so isn't independent of that hybrid's."], "members": [{"member": "at the two atoms of one dimer (bare Ge and bare Ge)", "r²SCAN+rVV10": 1.2, "HSE06-D3(BJ)": 1.32, "rev-vdW-DF2": 1.27, "RPBE": 1.32, "ωB97M-V on a cluster": 1.45}, {"member": "at the two atoms of one dimer (bare Ge and bare Sn)", "r²SCAN+rVV10": 1.57, "HSE06-D3(BJ)": 1.69, "rev-vdW-DF2": 1.62, "RPBE": 1.68, "ωB97M-V on a cluster": 1.81}], "agreement": {"margin": 0.03, "all methods but RPBE and ωB97M-V on a cluster": {"on_each_member's_sign": {"agree": 2, "disagree": 0}, "on_each_pair's_order": {"agree": 1, "disagree": 0}}, "all methods": {"on_each_member's_sign": {"agree": 2, "disagree": 0}, "on_each_pair's_order": {"agree": 1, "disagree": 0}}, "HSE06-D3(BJ) against r²SCAN+rVV10": {"on_each_member's_sign": {"agree": 2, "disagree": 0}, "on_each_pair's_order": {"agree": 1, "disagree": 0}, "mean_difference": 0.12, "mean_absolute_difference_as_percent_of_the_mean_size": 8.7, "mean_absolute_difference_in_changes_between_members_as_percent_of_their_mean_size": 0.0}, "rev-vdW-DF2 against r²SCAN+rVV10": {"on_each_member's_sign": {"agree": 2, "disagree": 0}, "on_each_pair's_order": {"agree": 1, "disagree": 0}, "mean_difference": 0.06, "mean_absolute_difference_as_percent_of_the_mean_size": 4.3, "mean_absolute_difference_in_changes_between_members_as_percent_of_their_mean_size": 5.4}, "RPBE against r²SCAN+rVV10": {"on_each_member's_sign": {"agree": 2, "disagree": 0}, "on_each_pair's_order": {"agree": 1, "disagree": 0}, "mean_difference": 0.115, "mean_absolute_difference_as_percent_of_the_mean_size": 8.3, "mean_absolute_difference_in_changes_between_members_as_percent_of_their_mean_size": 2.7}, "ωB97M-V on a cluster against r²SCAN+rVV10": {"on_each_member's_sign": {"agree": 2, "disagree": 0}, "on_each_pair's_order": {"agree": 1, "disagree": 0}, "mean_difference": 0.245, "mean_absolute_difference_as_percent_of_the_mean_size": 17.7, "mean_absolute_difference_in_changes_between_members_as_percent_of_their_mean_size": 2.7}}}, {"quantity": "the saddle's energy from the gas, in eV", "methods_and_checks": ["Plane-wave PAW DFT on slabs in the DFT code, with no zero-point terms. A learned potential proposed the structures, r²SCAN+rVV10 converged them, and any other method is a single point on those. This sort of step missed our check against measurements. Against 3 measured activation energies of hydrides' and HCl's sticking on Si(001) and Ge(001), with zero-point terms added and the lowest of our mechanisms for each, r²SCAN+rVV10 was off by 0.33 eV on average (98% of their mean size), and too low in each. On the same structures the error was 0.26 eV (77%) in HSE06-D3(BJ), 0.21 eV (62%) in rev-vdW-DF2, 0.19 eV (57%) in RPBE. An apparent activation energy of sticking is only a rough measure of the saddle's energy from the gas. RPBE has no dispersion term, so can put a state that dispersion binds, as it does a large adsorbed molecule, far too high. The methods' agreement is therefore also counted without it. A value “on a cluster” is a hybrid's on the slab, corrected to the named method on a cluster that is cut from it, and so isn't independent of that hybrid's."], "members": [{"member": "at the two atoms of one dimer (bare Ge and bare Ge)", "r²SCAN+rVV10": 0.07, "HSE06-D3(BJ)": 0.2, "rev-vdW-DF2": 0.29, "RPBE": 0.67, "ωB97M-V on a cluster": 0.28}, {"member": "at the two atoms of one dimer (bare Ge and bare Sn)", "r²SCAN+rVV10": 0.42, "HSE06-D3(BJ)": 0.56, "rev-vdW-DF2": 0.64, "RPBE": 1.04, "ωB97M-V on a cluster": 0.63}], "agreement": {"margin": 0.03, "all methods but RPBE and ωB97M-V on a cluster": {"on_each_member's_sign": {"agree": 2, "disagree": 0}, "on_each_pair's_order": {"agree": 1, "disagree": 0}}, "all methods": {"on_each_member's_sign": {"agree": 2, "disagree": 0}, "on_each_pair's_order": {"agree": 1, "disagree": 0}}, "HSE06-D3(BJ) against r²SCAN+rVV10": {"on_each_member's_sign": {"agree": 2, "disagree": 0}, "on_each_pair's_order": {"agree": 1, "disagree": 0}, "mean_difference": 0.135, "mean_absolute_difference_as_percent_of_the_mean_size": 55.1, "mean_absolute_difference_in_changes_between_members_as_percent_of_their_mean_size": 2.9}, "rev-vdW-DF2 against r²SCAN+rVV10": {"on_each_member's_sign": {"agree": 2, "disagree": 0}, "on_each_pair's_order": {"agree": 1, "disagree": 0}, "mean_difference": 0.22, "mean_absolute_difference_as_percent_of_the_mean_size": 89.8, "mean_absolute_difference_in_changes_between_members_as_percent_of_their_mean_size": 0.0}, "RPBE against r²SCAN+rVV10": {"on_each_member's_sign": {"agree": 2, "disagree": 0}, "on_each_pair's_order": {"agree": 1, "disagree": 0}, "mean_difference": 0.61, "mean_absolute_difference_as_percent_of_the_mean_size": 249.0, "mean_absolute_difference_in_changes_between_members_as_percent_of_their_mean_size": 5.7}, "ωB97M-V on a cluster against r²SCAN+rVV10": {"on_each_member's_sign": {"agree": 2, "disagree": 0}, "on_each_pair's_order": {"agree": 1, "disagree": 0}, "mean_difference": 0.21, "mean_absolute_difference_as_percent_of_the_mean_size": 85.7, "mean_absolute_difference_in_changes_between_members_as_percent_of_their_mean_size": 0.0}}}, {"quantity": "the adsorption energy, in eV", "methods_and_checks": ["Plane-wave PAW DFT on slabs in the DFT code, with no zero-point terms. A learned potential proposed the structures, r²SCAN+rVV10 converged them, and any other method is a single point on those. This sort of step missed our check against measurements. Against 3 measured activation energies of hydrides' and HCl's sticking on Si(001) and Ge(001), with zero-point terms added and the lowest of our mechanisms for each, r²SCAN+rVV10 was off by 0.33 eV on average (98% of their mean size), and too low in each. On the same structures the error was 0.26 eV (77%) in HSE06-D3(BJ), 0.21 eV (62%) in rev-vdW-DF2, 0.19 eV (57%) in RPBE. An apparent activation energy of sticking is only a rough measure of the saddle's energy from the gas. RPBE has no dispersion term, so can put a state that dispersion binds, as it does a large adsorbed molecule, far too high. The methods' agreement is therefore also counted without it. A value “on a cluster” is a hybrid's on the slab, corrected to the named method on a cluster that is cut from it, and so isn't independent of that hybrid's."], "members": [{"member": "at the two atoms of one dimer (bare Ge and bare Ge)", "r²SCAN+rVV10": -1.13, "HSE06-D3(BJ)": -1.12, "rev-vdW-DF2": -0.97, "RPBE": -0.64, "ωB97M-V on a cluster": -1.17}, {"member": "at the two atoms of one dimer (bare Ge and bare Sn)", "r²SCAN+rVV10": -1.15, "HSE06-D3(BJ)": -1.13, "rev-vdW-DF2": -0.98, "RPBE": -0.64, "ωB97M-V on a cluster": -1.18}], "agreement": {"margin": 0.03, "all methods but RPBE and ωB97M-V on a cluster": {"on_each_member's_sign": {"agree": 2, "disagree": 0}, "on_each_pair's_order": {"agree": 0, "disagree": 0, "too_close_to_tell": 1}}, "all methods": {"on_each_member's_sign": {"agree": 2, "disagree": 0}, "on_each_pair's_order": {"agree": 0, "disagree": 0, "too_close_to_tell": 1}}, "HSE06-D3(BJ) against r²SCAN+rVV10": {"on_each_member's_sign": {"agree": 2, "disagree": 0}, "on_each_pair's_order": {"agree": 0, "disagree": 0, "too_close_to_tell": 1}, "mean_difference": 0.015, "mean_absolute_difference_as_percent_of_the_mean_size": 1.3, "mean_absolute_difference_in_changes_between_members_as_percent_of_their_mean_size": null}, "rev-vdW-DF2 against r²SCAN+rVV10": {"on_each_member's_sign": {"agree": 2, "disagree": 0}, "on_each_pair's_order": {"agree": 0, "disagree": 0, "too_close_to_tell": 1}, "mean_difference": 0.165, "mean_absolute_difference_as_percent_of_the_mean_size": 14.5, "mean_absolute_difference_in_changes_between_members_as_percent_of_their_mean_size": null}, "RPBE against r²SCAN+rVV10": {"on_each_member's_sign": {"agree": 2, "disagree": 0}, "on_each_pair's_order": {"agree": 0, "disagree": 0, "too_close_to_tell": 1}, "mean_difference": 0.5, "mean_absolute_difference_as_percent_of_the_mean_size": 43.9, "mean_absolute_difference_in_changes_between_members_as_percent_of_their_mean_size": null}, "ωB97M-V on a cluster against r²SCAN+rVV10": {"on_each_member's_sign": {"agree": 2, "disagree": 0}, "on_each_pair's_order": {"agree": 0, "disagree": 0, "too_close_to_tell": 1}, "mean_difference": -0.035, "mean_absolute_difference_as_percent_of_the_mean_size": 3.1, "mean_absolute_difference_in_changes_between_members_as_percent_of_their_mean_size": null}}}, {"quantity": "the reaction energy, in eV", "methods_and_checks": ["Plane-wave PAW DFT on slabs in the DFT code, with no zero-point terms. A learned potential proposed the structures, r²SCAN+rVV10 converged them, and any other method is a single point on those. This sort of step missed our check against measurements. Against 3 measured activation energies of hydrides' and HCl's sticking on Si(001) and Ge(001), with zero-point terms added and the lowest of our mechanisms for each, r²SCAN+rVV10 was off by 0.33 eV on average (98% of their mean size), and too low in each. On the same structures the error was 0.26 eV (77%) in HSE06-D3(BJ), 0.21 eV (62%) in rev-vdW-DF2, 0.19 eV (57%) in RPBE. An apparent activation energy of sticking is only a rough measure of the saddle's energy from the gas. RPBE has no dispersion term, so can put a state that dispersion binds, as it does a large adsorbed molecule, far too high. The methods' agreement is therefore also counted without it. A value “on a cluster” is a hybrid's on the slab, corrected to the named method on a cluster that is cut from it, and so isn't independent of that hybrid's."], "members": [{"member": "at the two atoms of one dimer (bare Ge and bare Ge)", "r²SCAN+rVV10": -1.15, "HSE06-D3(BJ)": -1.08, "rev-vdW-DF2": -0.76, "RPBE": -0.47, "ωB97M-V on a cluster": -1.2}, {"member": "at the two atoms of one dimer (bare Ge and bare Sn)", "r²SCAN+rVV10": -0.76, "HSE06-D3(BJ)": -0.7, "rev-vdW-DF2": -0.37, "RPBE": -0.07, "ωB97M-V on a cluster": -0.84}], "agreement": {"margin": 0.03, "all methods but RPBE and ωB97M-V on a cluster": {"on_each_member's_sign": {"agree": 2, "disagree": 0}, "on_each_pair's_order": {"agree": 1, "disagree": 0}}, "all methods": {"on_each_member's_sign": {"agree": 2, "disagree": 0}, "on_each_pair's_order": {"agree": 1, "disagree": 0}}, "HSE06-D3(BJ) against r²SCAN+rVV10": {"on_each_member's_sign": {"agree": 2, "disagree": 0}, "on_each_pair's_order": {"agree": 1, "disagree": 0}, "mean_difference": 0.065, "mean_absolute_difference_as_percent_of_the_mean_size": 6.8, "mean_absolute_difference_in_changes_between_members_as_percent_of_their_mean_size": 2.6}, "rev-vdW-DF2 against r²SCAN+rVV10": {"on_each_member's_sign": {"agree": 2, "disagree": 0}, "on_each_pair's_order": {"agree": 1, "disagree": 0}, "mean_difference": 0.39, "mean_absolute_difference_as_percent_of_the_mean_size": 40.8, "mean_absolute_difference_in_changes_between_members_as_percent_of_their_mean_size": 0.0}, "RPBE against r²SCAN+rVV10": {"on_each_member's_sign": {"agree": 2, "disagree": 0}, "on_each_pair's_order": {"agree": 1, "disagree": 0}, "mean_difference": 0.685, "mean_absolute_difference_as_percent_of_the_mean_size": 71.7, "mean_absolute_difference_in_changes_between_members_as_percent_of_their_mean_size": 2.6}, "ωB97M-V on a cluster against r²SCAN+rVV10": {"on_each_member's_sign": {"agree": 2, "disagree": 0}, "on_each_pair's_order": {"agree": 1, "disagree": 0}, "mean_difference": -0.065, "mean_absolute_difference_as_percent_of_the_mean_size": 6.8, "mean_absolute_difference_in_changes_between_members_as_percent_of_their_mean_size": 7.7}}}]}